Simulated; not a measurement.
{"series": "Ce on Ge's site in different crystals", "what_changes": "the host, in order of its band gap", "about": "These values are gathered from the members' own records, and the series may have further members that aren't given here. A pair of members is compared in the methods that have both. The methods disagree on it if two put it in opposite orders, each by more than any stated margin, and it's otherwise too close to tell if one is within that margin. Signs are counted likewise. A percentage is null where the mean size is within the margin. Agreement between methods doesn't show that they're right.", "quantities": [{"quantity": "the donor level, at which it stops being positive, in eV below the conduction-band bottom", "methods_and_checks": ["Each member is one guest atom in a supercell at one k-point, corrected for the cell's size, and usually by a larger cell in r²SCAN, which in narrow gaps has four. With VASP its structures were searched for in PBEsol and relaxed in r²SCAN, with rVV10 where that is named. The hybrids HSE06 and DD-RSH-CAM, in our DFT code, start mainly from those and from each other's, and r²SCAN's levels are set against HSE06's band edges, so the three aren't independent. Spin–orbit coupling is left out. Where an element has several sites, members may be on different ones. A value that isn't settled is left out, and the members' own records have further doubts. On 104 measured levels r²SCAN was 14% of the gap off on average, which passed our mark. It missed on 3d metals on a site and in Ge. On 105 measured levels HSE06 was 13% of the gap off on average, which passed our mark. It missed on 3d metals on a site, on interstitials and in Ge. On 98 measured levels DD-RSH-CAM was 16% of the gap off on average, which passed our mark. It missed on 3d metals on a site, on interstitials, in Ge, on single acceptors, on interstitial hydrogen and on 3d metals. The tests of the method as it's run here weren't blind: the calculation, and our rules for which values count, were refined after results on those cases had been seen, though nothing was fitted to them. In earlier blind tests against measurement, all three passed our mark on hydrogen and missed it on single donors, and r²SCAN passed it on 3d metals and missed it on single acceptors. A level in the gap is never negative, so the tally of signs says nothing here."], "members": [{"member": "Ge (Fd-3m)", "note": "It is (+1/−1) in r²SCAN.", "r²SCAN": 0.59, "HSE06": 0.69, "DD-RSH-CAM": 0.69}, {"member": "GeSi3 (P-4m2)", "r²SCAN": 0.45, "HSE06": 0.53, "DD-RSH-CAM": 0.52}, {"member": "GeSi (F-43m)", "r²SCAN": 0.69, "HSE06": 0.74, "DD-RSH-CAM": 0.69}, {"member": "GeO2 (P4_2/mnm)", "note": "It rests on a trapped carrier's orbital in r²SCAN. None was found in HSE06.", "r²SCAN": 3.48, "DD-RSH-CAM": 4.19}, {"member": "GeO2 (P3_121)", "note": "It rests on a trapped carrier's orbital in r²SCAN.", "r²SCAN": 3.95, "HSE06": 4.59, "DD-RSH-CAM": 5.58}], "agreement": {"margin": 0.05, "all methods": {"on_each_member's_sign": {"agree": 5, "disagree": 0}, "on_each_pair's_order": {"agree": 9, "disagree": 0, "too_close_to_tell": 1}}, "DD-RSH-CAM against r²SCAN": {"on_each_member's_sign": {"agree": 5, "disagree": 0}, "on_each_pair's_order": {"agree": 9, "disagree": 0, "too_close_to_tell": 1}, "mean_difference": 0.502, "mean_absolute_difference_as_percent_of_the_mean_size": 27.4, "mean_absolute_difference_in_changes_between_members_as_percent_of_their_mean_size": 39.4}, "HSE06 against r²SCAN": {"on_each_member's_sign": {"agree": 4, "disagree": 0}, "on_each_pair's_order": {"agree": 5, "disagree": 0, "too_close_to_tell": 1}, "mean_difference": 0.217, "mean_absolute_difference_as_percent_of_the_mean_size": 15.3, "mean_absolute_difference_in_changes_between_members_as_percent_of_their_mean_size": 16.9}}}, {"quantity": "the acceptor level, at which it turns negative, in eV above the valence-band top", "methods_and_checks": ["Each member is one guest atom in a supercell at one k-point, corrected for the cell's size, and usually by a larger cell in r²SCAN, which in narrow gaps has four. With VASP its structures were searched for in PBEsol and relaxed in r²SCAN, with rVV10 where that is named. The hybrids HSE06 and DD-RSH-CAM, in our DFT code, start mainly from those and from each other's, and r²SCAN's levels are set against HSE06's band edges, so the three aren't independent. Spin–orbit coupling is left out. Where an element has several sites, members may be on different ones. A value that isn't settled is left out, and the members' own records have further doubts. On 104 measured levels r²SCAN was 14% of the gap off on average, which passed our mark. It missed on 3d metals on a site and in Ge. On 105 measured levels HSE06 was 13% of the gap off on average, which passed our mark. It missed on 3d metals on a site, on interstitials and in Ge. On 98 measured levels DD-RSH-CAM was 16% of the gap off on average, which passed our mark. It missed on 3d metals on a site, on interstitials, in Ge, on single acceptors, on interstitial hydrogen and on 3d metals. The tests of the method as it's run here weren't blind: the calculation, and our rules for which values count, were refined after results on those cases had been seen, though nothing was fitted to them. In earlier blind tests against measurement, all three passed our mark on hydrogen and missed it on single donors, and r²SCAN passed it on 3d metals and missed it on single acceptors. A level in the gap is never negative, so the tally of signs says nothing here."], "members": [{"member": "Ge (Fd-3m)", "note": "It is (+1/−1) in r²SCAN.", "r²SCAN": 0.17, "HSE06": 0.25, "DD-RSH-CAM": 0.21}, {"member": "GeSi3 (P-4m2)", "r²SCAN": 0.55, "HSE06": 0.49, "DD-RSH-CAM": 0.5}, {"member": "GeSi (F-43m)", "r²SCAN": 0.44, "HSE06": 0.39, "DD-RSH-CAM": 0.36}, {"member": "GeSe (Pnma)", "note": "None is counted, though there may be one, in each method."}, {"member": "Ge4Se3S (P-1)", "note": "None is counted, though there may be one, in each method."}, {"member": "Ge4SeS3 (P-1)", "note": "None is counted, though there may be one, in each method."}, {"member": "GeO2 (P4_2/mnm)", "note": "None was found in each method."}, {"member": "GeO2 (P3_121)", "r²SCAN": 4.85, "HSE06": 4.75, "DD-RSH-CAM": 6.53}], "agreement": {"margin": 0.05, "all methods": {"on_each_member's_sign": {"agree": 4, "disagree": 0}, "on_each_pair's_order": {"agree": 6, "disagree": 0}}, "HSE06 against r²SCAN": {"on_each_member's_sign": {"agree": 4, "disagree": 0}, "on_each_pair's_order": {"agree": 6, "disagree": 0}, "mean_difference": -0.0325, "mean_absolute_difference_as_percent_of_the_mean_size": 4.8, "mean_absolute_difference_in_changes_between_members_as_percent_of_their_mean_size": 3.9}, "DD-RSH-CAM against r²SCAN": {"on_each_member's_sign": {"agree": 4, "disagree": 0}, "on_each_pair's_order": {"agree": 6, "disagree": 0}, "mean_difference": 0.398, "mean_absolute_difference_as_percent_of_the_mean_size": 30.8, "mean_absolute_difference_in_changes_between_members_as_percent_of_their_mean_size": 38.0}}}, {"quantity": "formation energy from the elements at 0 K, with the Fermi level in mid-gap, in eV", "methods_and_checks": ["The guest comes from its element at 0 K, and any atom that it replaces returns to its own, so no compound limits their chemical potentials. The Fermi level is in the middle of HSE06's gap, and each method has its own lowest charge there. The elements have r²SCAN's structures and magnetic orders in each method, but for weak moments and moves worth under 0.05 eV, and any change that r²SCAN found in a larger supercell is added in each. Unless it's noted otherwise, the r²SCAN and rev-vdW-DF2 values are VASP's, shifted by our DFT code's difference from it on single points in r²SCAN. The HSE06 value comes from the same code and supercells as its levels, with no dispersion forces. The rev-vdW-DF2 value comes from single points in VASP on r²SCAN's structures and spins, at each charge within 0.5 eV of the lowest in r²SCAN. HSE06's and rev-vdW-DF2's formation energies haven't been checked against measurements."], "members": [{"member": "Ge (Fd-3m)", "note": "HSE06's value rests on elemental Ce, and a hybrid is poorly suited to a metal with partly filled d bands.", "r²SCAN": 1.41, "HSE06": 0.74, "rev-vdW-DF2": 1.35}, {"member": "GeSi3 (P-4m2)", "note": "The charge in mid-gap is +1 in r²SCAN, 0 in HSE06, 0 in rev-vdW-DF2. HSE06's value rests on elemental Ce, and a hybrid is poorly suited to a metal with partly filled d bands.", "r²SCAN": 2.45, "HSE06": 1.8, "rev-vdW-DF2": 2.6}, {"member": "GeSi (F-43m)", "note": "HSE06's value rests on elemental Ce, and a hybrid is poorly suited to a metal with partly filled d bands.", "r²SCAN": 2.33, "HSE06": 1.58, "rev-vdW-DF2": 2.24}, {"member": "GeSe (Pnma)", "r²SCAN+rVV10": -4.02, "rev-vdW-DF2": -3.09}, {"member": "Ge4Se3S (P-1)", "r²SCAN+rVV10": -4.08, "rev-vdW-DF2": -3.11}, {"member": "Ge4SeS3 (P-1)", "r²SCAN+rVV10": -4.19, "rev-vdW-DF2": -3.2}, {"member": "GeO2 (P4_2/mnm)", "note": "HSE06's value rests on elemental Ce, and a hybrid is poorly suited to a metal with partly filled d bands. The shift of VASP's values is 0.27 eV downwards.", "r²SCAN": -2.09, "HSE06": -2.69, "rev-vdW-DF2": -1.52}, {"member": "GeO2 (P3_121)", "note": "HSE06's value rests on elemental Ce, and a hybrid is poorly suited to a metal with partly filled d bands.", "r²SCAN": -3.83, "HSE06": -4.06, "rev-vdW-DF2": -3.81}], "agreement": {"margin": 0.1, "all methods": {"on_each_member's_sign": {"agree": 8, "disagree": 0}, "on_each_pair's_order": {"agree": 11, "disagree": 0, "too_close_to_tell": 2}}, "r²SCAN against rev-vdW-DF2": {"on_each_member's_sign": {"agree": 5, "disagree": 0}, "on_each_pair's_order": {"agree": 10, "disagree": 0}, "mean_difference": -0.118, "mean_absolute_difference_as_percent_of_the_mean_size": 7.7, "mean_absolute_difference_in_changes_between_members_as_percent_of_their_mean_size": 9.2}, "HSE06 against rev-vdW-DF2": {"on_each_member's_sign": {"agree": 5, "disagree": 0}, "on_each_pair's_order": {"agree": 10, "disagree": 0}, "mean_difference": -0.698, "mean_absolute_difference_as_percent_of_the_mean_size": 30.3, "mean_absolute_difference_in_changes_between_members_as_percent_of_their_mean_size": 12.2}, "r²SCAN+rVV10 against rev-vdW-DF2": {"on_each_member's_sign": {"agree": 3, "disagree": 0}, "on_each_pair's_order": {"agree": 1, "disagree": 0, "too_close_to_tell": 2}, "mean_difference": -0.963, "mean_absolute_difference_as_percent_of_the_mean_size": 30.7, "mean_absolute_difference_in_changes_between_members_as_percent_of_their_mean_size": null}}}]}